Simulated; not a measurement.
{"formula": "Hf4Co2Bi5", "space_group": "P2/m", "property": "altermagnetism and spin splitting", "method": {"name": "r²SCAN+rVV10", "program": "dft", "known_error": "Its classing of a given order agreed with a second analysis for all 137 antiferromagnets in our tests, so it is as sure as the calculated order and structure."}, "notes": ["The values leave out spin–orbit coupling.", "The remaining notes are on the crystal's structure and ground state.", "r²SCAN puts the magnetic metals Cr, Fe and Co too low in energy beside many of their compounds, so one that has been made can seem unstable, most of all where that element is among its competing phases."], "caution": "The crystal's structure or ground state is in some doubt; see the notes after the results.", "structure": {"cell": {"a": 8.516, "b": 3.351, "c": 11.299, "beta": 113.61}, "sites": [["Hf", "2m", 0.0416, 0, 0.7907], ["Hf", "2m", 0.202, 0, 0.5489], ["Co", "2n", 0.0163, 0.5, 0.6166], ["Bi", "1b", 0, 0.5, 0], ["Bi", "2n", 0.3008, 0.5, 0.3536], ["Bi", "2n", 0.3584, 0.5, 0.8067]], "relaxed_in": "r²SCAN+rVV10", "starting_structure": "a calculated one from the Alexandria database"}, "values": {"is_altermagnet": false, "largest_spin_moment_within_a_sphere_μB": 0.64}, "ground_state": {"method": "r²SCAN+rVV10", "program": "dft", "energy_above_hull_meV_per_atom": 143, "magnetic_order": "antiferromagnetic"}, "notes_on_the_results": {"notes": ["In the calculated order, spins are opposed in all of the Co–Co pairs at 2.54 Å and in all at 3.35 Å. The real crystal's pattern can be another.", "It isn't an altermagnet, since a translation takes one spin's atoms to the other's, which makes the two spins' bands the same at every k-point. None of the orders that were searched is one.", "The remaining notes are on the crystal's structure and ground state.", "DFT often gives a metal weak moments that the real one lacks, so this one's may not be real."]}}